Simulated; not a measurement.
{"property": "capture of carriers at a defect's level", "host": "Hf₀.₅Zr₀.₅O₂ in hafnia's polar orthorhombic form, with Hf and Zr in alternate (001) planes", "formula": "HfZrO4", "space_group": "Pc", "defect": "S on a site of O", "symbol": "S_O", "level": "(+6/+5)", "lies_on": "site 4 of O's 4 kinds (2 Hf and 2 Zr at a mean 2.19 Å in the crystal)", "series": ["Capture at the levels of S_O in Hf₀.₅Zr₀.₅O₂ in hafnia's polar orthorhombic form, with Hf and Zr in alternate (001) planes", "Capture at the (+6/+5) level of S_O in Hf₀.₅Zr₀.₅O₂ in hafnia's polar orthorhombic form, with Hf and Zr in alternate (001) planes, alone and with a neighbouring defect", "Capture at the (+6/+5) level of defects on a site of O in Hf₀.₅Zr₀.₅O₂ in hafnia's polar orthorhombic form, with Hf and Zr in alternate (001) planes", "Capture at the (+6/+5) level of S on an anion's site, in several hosts"], "method": "Every value is calculated by DFT, and not measured, in our plane-wave PAW DFT code. Each is under its method's name: the screened hybrid HSE06; DD-r²SCAN, which is r²SCAN with a share of 1/ε∞ = 0.205 of unscreened exact exchange; the middle-range hybrid HISS; or plain r²SCAN, whose gap is too narrow. The cell has 144 sites, on r²SCAN's lattice, with one mean-value k-point and smooth cutoffs centred on 510 eV (HSE06 and HISS) and 540 eV (DD-r²SCAN and r²SCAN). Each charge's start came from a search of many sites, shapes and spins in r²SCAN and HSE06. HSE06 relaxed those starts. To find two states that a downhill path joins, one charge's structure is then given the other charge and relaxed. Each method relaxed both states at those spins, and followed each along the line through the minima, with closed shells kept unpolarised. Lower electronic states were searched for at both minima's structures, and not at the other points. The points take a looser SCF tolerance than the default, which moved a test's energy by under 0.2 meV. Where the carrier leaves its orbital on the defect, the difference of the two curves is extended as a straight line. Levels have Kumagai and Oba's correction (Phys. Rev. B 89, 195205), and count from that method's own band edges. The ions beyond the cell are added, as a second vibration that a point charge displaces, to the relaxation energies, Huang–Rhys factors, light, barriers and cross-sections. Cross-sections follow Alkauskas, Yan and Van de Walle (Phys. Rev. B 90, 075202), on each method's anharmonic curves. All take HSE06's electron–phonon coupling with the bands within 26 meV of the edge, uncorrected for the cell's charge, and a point charge's Sommerfeld factor at HSE06's harmonic mean mass. That analysis is by our own code. There is no spin–orbit coupling, dispersion term, vibrational entropy or narrowing of the gap by vibrations.", "lab_check": {"result": "This kind missed most of the marks that were set before it was compared with measurements. Only its levels passed. The figures are HSE06's, mostly for Si, Ge and GaN, and no gate oxide or silicon nitride was checked.", "levels": "Passed in HSE06 and DD-r²SCAN, and missed in the other two. 55 of 57 were found, and missed by 0.13 eV on average (10% of the gap), and by up to 0.67. DD-r²SCAN's missed by 0.13, HISS's by 0.18 and r²SCAN's by 0.28. Differences within a host missed by 0.14 eV, which is 90% of their mean size, though those over 0.2 eV had the right sign in 93% of pairs. The only three in oxides (Ga₂O₃ and ZnO) were all about 0.4 eV too shallow (34 to 71% of their depth). HSE06's gaps of GaN and AlN are 8% too narrow, and the other hybrids' 5 to 16% too wide. Oxides' gaps may be further off.", "relaxation_energies": "Missed. 20 were too large by 0.17 eV on average (53% of the measured mean), as an offset and not a factor, and the other hybrids' were larger still. In GaN about 0.07 eV of that comes from how the measured ones are defined. Changes within a host were good to 28%, and those over 0.1 eV had the right sign in 96% of pairs. Ten phonon energies were 37% too low, largely as they leave out the ions beyond the cell.", "light": "Missed. All 16 energies were too low, by 0.45 eV on average (17%; DD-r²SCAN's missed by 12% and HISS's by 11%) and by up to 1.3 in ZnO, though changes over 0.2 eV within a host all had the right sign. Ten widths in GaN were within 11% on average, but their order was unreliable.", "cross_sections": "Missed badly. 30 of 44 got a value. The 16 that release under three times their relaxation energy were off by a median factor of 10, and by up to 10⁵. The other 14 were off by a median factor of about 6,000, and by up to 10¹⁰ or more, nearly all too low, as were all 7 at attractive centres.", "barriers": "Missed. The cross-sections' own had a value for only 11, which missed by 0.02 eV on average, or as much as their size. Of the 16 classical barriers on the curves, 8 were under 0.1 eV, and the rest were 0.12 to 2.3 eV. So a high barrier or a small cross-section here doesn't show that the real capture is slow."}, "known_error": "A random sample, of 69 levels of 25 defects, was repeated in HSE06 in a cell about twice as large, at one k-point. In gaps over 2 eV the levels moved by 0.3% of the gap on average, the relaxation energies by 1.5% of their mean and the barriers by 5% of theirs. In narrower gaps those were 1.3%, 7% and 27%, the last mostly in a few cases. Cross-sections typically moved under twofold, but at worst by over 10⁵ (in Ge). By the later, fuller set of those repeats, about one in nine distances between the minima, and one in seven Huang–Rhys factors, moved by 10% or more. Searching 26 crossings in all coordinates changed their barriers by about 20% of their mean, and lowered 5 by over 0.1 eV. In a small cell, VASP's HSE06 repeated 172 sums of the two relaxation energies to 0.3% of their mean in the wider gaps, and to 0.5% in the narrower. In one more it ended in another electronic state, and was 55% higher. A barrier that rests on an extended curve is rough. Searching 47 defects again, with three times the random moves, found a state that was over 0.1 eV lower at 5 of their 154 stable charges (3%), all in oxides.", "definitions": "Q is the mass-weighted distance along the straight line from the higher charge's minimum (x = 0) to the lower's (x = 1). A charge's relaxation energy is its energy at the other's structure above its own minimum. Its phonon energy is from the cell's curvature along Q about that minimum, and its Huang–Rhys factor counts the phonons in its relaxation. A barrier on the curves is the least classical energy at which the two states meet, with the carrier at its band's edge. Tunnelling or a crossing off the line can make a real activation energy far lower, and a repulsive centre's field adds to it. Marcus's is (released − λ)²/4λ, for the mean relaxation energy λ, where the two are within twofold. A capture is inverted if it releases more than the final charge's relaxation energy. Light's energies are vertical ones, between the level and that band's edge. They're given where they lie in the gap and both charges keep the carrier on the defect, and don't show that it glows. A width is at half height, for a Gaussian. It takes one vibration along the line for all those in the cell, and so is narrower than they would give wherever soft and stiff ones both take part. A cross-section is for direct capture by many phonons alone, into one final structure, and is the coefficient over √(3kT/m), with the density-of-states mass. It leaves out capture through excited or hydrogen-like states, other vibrations, Auger capture and light, so a real one can be far larger. The carrier is taken to be in its band, though many oxides trap holes by themselves. A host's atom between the sites, with an empty site beside it, has sometimes just swung aside by about 1 Å, with its bonds whole. A small v is a vacancy.", "notes_with_values_in_HSE06_unless_they_name_another_method": ["In this host HSE06 traps a hole with no defect, about 0.35 eV from its band's edge. So a defect binds one only by as much as its level is deeper than that.", "Some of these results are doubtful; see the notes after them."], "band_gap_eV": {"HSE06": 5.62, "DD-r²SCAN": 6.33, "HISS": 6.49, "r²SCAN": 4.47}, "level_above_valence_band_eV": {"HSE06": 3.06, "DD-r²SCAN": 3.36, "HISS": 3.7, "r²SCAN": 2.12}, "distance_between_the_minima_u½Å": {"HSE06": 3.99, "DD-r²SCAN": 4.0, "HISS": 4.06, "r²SCAN": 3.95}, "longest_move_of_an_atom_Å": {"HSE06": 0.43, "DD-r²SCAN": 0.42, "HISS": 0.43, "r²SCAN": 0.42}, "part_of_each_relaxation_energy_from_ions_beyond_the_cell_eV": 0.29, "states": [{"charge": 6, "net_spin_μB": 0, "structure_in_HSE06": "One O lies between the sites, with 1 S at 1.53 Å, 2 Hf at 2.24 to 2.83 Å, 1 Zr at 2.26 Å and 7 O at 2.41 to 2.88 Å. One S lies between the sites, with 3 O at 1.53 to 1.55 Å, 3 Hf at 2.51 to 3.10 Å and 1 Zr at 2.80 Å. A 4-fold site of O is empty, 1.26 Å from the O and 2.66 Å from the S. A 4-fold site of O is empty, 1.55 Å from the O and 1.76 Å from the S. The two empty sites are 2.66 Å apart. Those two atoms are 1.53 Å apart. Of the host's other atoms, these have drawn together: Zr–O from 3.23 to 2.27 Å, Hf–O from 3.28 to 2.66 Å and Zr–O from 3.23 to 2.41 Å.", "relaxation_energy_eV": {"HSE06": 2.55, "DD-r²SCAN": 2.61, "HISS": 2.9, "r²SCAN": 2.19}, "phonon_energy_meV": {"HSE06": 58, "DD-r²SCAN": 58, "HISS": 61, "r²SCAN": 55}, "Huang_Rhys_factor": {"HSE06": 43.0, "DD-r²SCAN": 43.0, "HISS": 47.0, "r²SCAN": 38.0}}, {"charge": 5, "net_spin_μB": 1, "structure_in_HSE06": "One O lies between the sites, with 1 S at 1.56 Å, 2 Hf at 2.23 to 2.75 Å, 1 Zr at 2.25 Å and 6 O at 2.46 to 2.78 Å. One S lies between the sites, with 2 O at 1.56 to 1.58 Å, 3 Hf at 2.46 to 3.01 Å and 1 Zr at 2.75 Å. A 4-fold site of O is empty, 1.16 Å from the O and 2.63 Å from the S. A 4-fold site of O is empty, 1.63 Å from the O and 1.55 Å from the S. The two empty sites are 2.66 Å apart. Those two atoms are 1.56 Å apart. Of the host's other atoms, these have drawn together: Zr–O from 3.23 to 2.29 Å, Hf–O from 3.28 to 2.65 Å and Zr–O from 3.23 to 2.40 Å.", "relaxation_energy_eV": {"HSE06": 1.5, "DD-r²SCAN": 1.62, "HISS": 1.66, "r²SCAN": 1.47}, "phonon_energy_meV": {"HSE06": 29, "DD-r²SCAN": 29, "HISS": 30, "r²SCAN": 28}, "Huang_Rhys_factor": {"HSE06": 46.0, "DD-r²SCAN": 49.0, "HISS": 50.0, "r²SCAN": 45.0}}], "electron_capture": {"reaction": "S_O(+6) + e⁻ → S_O(+5)", "centre": "attractive", "energy_released_eV": {"HSE06": 2.56, "DD-r²SCAN": 2.97, "HISS": 2.79, "r²SCAN": 2.35}, "barrier_rests_on_an_extended_curve_in": "HSE06 and r²SCAN", "barrier_on_the_curves_eV": {"HSE06": "0.1 to 0.7, by where the extension begins", "r²SCAN": "0.1 to 0.5, by where the extension begins"}, "Marcus's_barrier_eV": {"HSE06": 0.04, "DD-r²SCAN": 0.09, "HISS": 0.03, "r²SCAN": 0.04}, "emitted_light_eV": {"HSE06": 1.06, "DD-r²SCAN": 1.35, "HISS": 1.13, "r²SCAN": 0.88}, "its_width_at_0_K_eV": {"DD-r²SCAN": 0.43, "HISS": 0.42}, "absorbed_light_that_frees_the_carrier_eV": {"HSE06": 5.11, "DD-r²SCAN": 5.57, "HISS": 5.69}, "doubts_on_the_cross_section": "An attractive centre often captures much faster through its hydrogen-like states.", "direct_multiphonon_cross_section_at_300_K_cm²": {"DD-r²SCAN": 3.4e-19, "HISS": 1.8e-17}, "its_range_among_the_hybrids_in_decades": 1.7, "in_HSE06": {"coupling_eV_per_u½Å": 0.028, "coupling_taken_at": "S_O(+5)", "Sommerfeld_factor_at_300_K": 55.0}}, "hole_capture": {"reaction": "S_O(+5) + h⁺ → S_O(+6)", "centre": "repulsive", "energy_released_eV": {"HSE06": 3.06, "DD-r²SCAN": 3.36, "HISS": 3.7, "r²SCAN": 2.12}, "barrier_on_the_curves_eV": {"HSE06": 0.05, "r²SCAN": 0.0}, "Marcus's_barrier_eV": {"HSE06": 0.13, "DD-r²SCAN": 0.19, "HISS": 0.22, "r²SCAN": 0.01}, "emitted_light_eV": {"HSE06": 0.51, "DD-r²SCAN": 0.76, "HISS": 0.8}, "its_width_at_0_K_eV": {"DD-r²SCAN": 0.59, "HISS": 0.63}, "absorbed_light_that_frees_the_carrier_eV": {"HSE06": 4.56, "DD-r²SCAN": 4.98, "HISS": 5.36, "r²SCAN": 3.59}, "doubts_on_the_cross_section": "In HSE06 the curves cross close to the minimum at which the coupling was taken, where a coupling that is linear in the move vanishes, so the cross-section may be off tenfold or more, mostly by being too small. A point charge overstates the repulsion of so heavy or weakly screened a carrier.", "direct_multiphonon_cross_section_at_300_K_cm²": {"HSE06": 1.2e-24, "DD-r²SCAN": "under 1e-24", "HISS": "under 1e-24"}, "in_HSE06": {"coupling_eV_per_u½Å": 0.009, "coupling_taken_at": "S_O(+5)", "Sommerfeld_factor_at_300_K": 6.6e-08, "coefficient_at_300_K_cm³_per_s": 9e-18, "cross_section_cm²": {"150 K": "under 1e-24", "450 K": 1.9e-23}}}, "agreement_between_methods": {"the_level_lies": {"in the gap's upper half": "HSE06, DD-r²SCAN and HISS", "in the gap's lower half": "r²SCAN"}, "the_lower_barrier_on_the_curves_is": {"the hole's": "DD-r²SCAN and HISS"}, "the_electron's_capture_is": {"inverted": "HSE06, DD-r²SCAN, HISS and r²SCAN"}, "the_hole's_capture_is": {"inverted": "HSE06, DD-r²SCAN and HISS", "not inverted": "r²SCAN"}, "range_of_λ_among_the_hybrids_as_percent_of_its_mean": 12}, "atoms_in_HSE06": {"orbital_that_takes_the_carrier": "By Löwdin's projections at x = 0.5 and one k-point, which can make like atoms differ, it has 41% on S1 (mostly p), 20% on O3 (mostly p), 6% on Hf3 (mostly d) and 5% on O1 (mostly p), and 2% on the half of the atoms that is furthest from the defect.", "bonds_and_near_distances_that_change_most_Å_from_+6_to_+5": ["O3–S1 1.554 → 2.169", "Hf2–O3 2.436 → 2.194", "Zr3–O3 2.385 → 2.217", "Hf4–O3 2.239 → 2.105", "Hf2–O10 2.835 → 2.928", "Zr3–O11 2.157 → 2.250"], "columns": "atom | place at x = 0, in Å from the defect's middle | move to x = 1, in Å | moments at x = 0 and 1, in μB | Bader charges likewise", "nearest_atoms": ["O1 | -0.29 0.08 0.13 | -0.09 0.05 0.03 | 0.00 0.09 | -1.42 -1.37", "S1 | 0.45 -1.07 -0.55 | 0.12 0.14 0.09 | 0.00 0.42 | 2.60 1.69", "O2 | 0.42 -2.20 0.51 | 0.01 0.03 0.00 | 0.00 0.05 | -1.40 -1.37", "O3 | -0.62 -1.65 -1.52 | -0.32 -0.16 -0.23 | 0.00 0.24 | -1.40 -1.23", "Hf1 | -0.01 1.95 -1.07 | -0.01 0.01 0.00 | 0.00 0.01 | 2.75 2.75", "Zr1 | -0.34 -0.95 2.14 | -0.01 0.00 -0.01 | 0.00 0.01 | 2.70 2.69", "O4 | 1.74 -2.49 -1.76 | 0.00 0.09 -0.02 | 0.00 0.03 | -1.33 -1.33", "O5 | 1.02 0.39 -2.21 | 0.00 0.03 0.01 | 0.00 0.02 | -1.36 -1.35", "Hf2 | -2.79 -0.73 -0.93 | 0.08 -0.05 -0.04 | 0.00 0.01 | 2.77 2.79", "O6 | -1.64 0.59 -2.11 | 0.01 0.06 0.00 | 0.00 0.00 | -1.39 -1.39", "O7 | 0.70 2.57 0.72 | 0.01 0.01 0.01 | 0.00 0.00 | -1.36 -1.36", "Hf3 | 2.86 -0.75 -1.19 | 0.05 0.02 0.01 | 0.00 0.04 | 2.69 2.68", "O8 | -3.79 0.47 0.32 | 0.04 -0.01 -0.03 | 0.00 0.00 | -1.37 -1.38", "O9 | -1.87 3.04 0.48 | 0.00 0.00 0.00 | 0.00 0.00 | -1.39 -1.39", "Zr2 | 2.52 1.98 1.77 | 0.00 0.00 0.00 | 0.00 0.01 | 2.75 2.74", "Hf4 | 0.05 -3.76 -1.15 | -0.09 0.14 -0.02 | 0.00 0.01 | 2.74 2.76", "Zr3 | -0.31 -0.61 -3.64 | -0.04 -0.07 0.08 | 0.00 0.01 | 2.73 2.75", "O10 | -4.67 -2.22 0.58 | -0.02 -0.04 0.03 | 0.00 0.00 | -1.38 -1.38", "O11 | 1.24 0.34 -4.81 | 0.01 -0.01 0.02 | 0.00 0.00 | -1.37 -1.38"]}, "curves_in_HSE06": {"columns": "x | Q in u½Å | the cell's energy in eV above its own minimum, of S_O(+6) | of S_O(+5). Brackets mark a point that the curve leaves out, as one charge's electrons are changing their state there or before it, and a dash one that wasn't obtained.", "points": ["-0.48 | -1.91 | 2.668 | –", "-0.38 | -1.52 | 1.454 | (3.050)", "-0.27 | -1.09 | 0.630 | (2.171)", "-0.19 | -0.77 | 0.279 | (1.756)", "0.00 | 0.00 | 0.000 | (1.218)", "0.25 | 1.00 | 0.275 | 0.824", "0.50 | 2.00 | 0.854 | 0.411", "0.75 | 2.99 | 1.543 | 0.104", "1.00 | 3.99 | 2.260 | 0.000", "1.29 | 5.14 | 3.088 | 0.125", "1.64 | 6.54 | 4.106 | 0.576", "2.02 | 8.04 | 5.285 | 1.398", "2.40 | 9.58 | (6.666) | 2.612"]}, "host_crystal": {"primitive_cell_Å": ["0.0000 5.0511 0.0000", "-0.0077 0.0000 5.0781", "5.2654 0.0000 -0.0080"], "supercell_matrix": [[-2, 1, -1], [1, -2, -1], [-1, -2, 1]], "nearest_image_Å": 12.5, "means_over_directions_in_r²SCAN": {"optical_permittivity": 4.88, "static_permittivity": 23.6, "mean_longitudinal_optical_phonon_meV": 83}, "masses_of_one_band_and_valley_in_HSE06": {"electron": {"density_of_states": 1.8, "harmonic_mean": 1.8}, "hole": {"density_of_states": 2.5, "harmonic_mean": 1.7}}}, "notes_on_the_results": {"notes_with_values_in_HSE06_unless_they_name_another_method": ["In S_O(+6), S has left its site.", "In S_O(+5), S has left its site.", "S_O(+5) is never the lowest charge (a negative U), by at least 1.37 eV: +6 and +2 are equal at 1.68 eV from the valence band's edge, though their lowest states and its own aren't all on one kind of site.", "In HSE06, DD-r²SCAN, HISS and r²SCAN the charge correction of S_O(+6) is large or fits poorly, so the level is less sure.", "In HSE06, DD-r²SCAN, HISS and r²SCAN the charge correction of S_O(+5) is large or fits poorly, so the level is less sure.", "In HSE06 and r²SCAN the range of the electron's barrier includes an extension from a point at which two orbitals seem to mix, which tends to be too high.", "In HSE06 and r²SCAN the carrier changes its orbital on the defect between the minima. The curves keep to one orbital, so barriers beyond that change are less sure.", "In DD-r²SCAN and HISS the carrier moves to other atoms on the way to the conduction band, and the curves follow it. Its first orbital might give a lower barrier.", "At charges of +5 and above the search for structures is much less sure in this polar host."]}, "run_times": ["HSE06 relaxation and search for lower electronic states in our DFT code, 3 runs (144 atoms): 26 to 42 s each on one H100.", "HSE06 in our DFT code: both charges' relaxations, the points of both curves, and the searches for lower electronic states (144 atoms): 213 s on one H100.", "HSE06 relaxation of the perfect supercell, and band edges in the primitive cell, in our DFT code (144 atoms): 24 s on one H200.", "HSE06 electron–phonon couplings with the band edges in our DFT code (144 atoms): 135 s on one H100.", "DD-r²SCAN in our DFT code: both charges' relaxations, the points of both curves, and the searches for lower electronic states (144 atoms): 256 s on one H100.", "DD-r²SCAN relaxation of the perfect supercell, and band edges in the primitive cell, in our DFT code (144 atoms): 24 s on one H200.", "HISS in our DFT code: both charges' relaxations, the points of both curves, and the searches for lower electronic states (144 atoms): 283 s on one H100.", "HISS relaxation of the perfect supercell, and band edges in the primitive cell, in our DFT code (144 atoms): 34 s on one H200.", "r²SCAN in our DFT code: both charges' relaxations, the points of both curves, and the searches for lower electronic states (144 atoms): 1,010 s on 32 vCPUs (AMD EPYC 9755).", "r²SCAN relaxation of the perfect supercell, and band edges in the primitive cell, in our DFT code (144 atoms): 17 s on 32 vCPUs (AMD EPYC)."]}